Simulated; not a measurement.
{"formula": "FeAs4", "space_group": "C222_1", "property": "large polarons", "method": {"name": "r²SCAN, by Fröhlich's model and Feynman's solution of it, from the band masses, the Born charges and the vibrations at Γ", "program": "dft", "known_error": "In our tests on six simple semiconductors and halides, the electrons' coupling lay within 20% of the value that follows from measurements in five (listed by Devreese, arXiv:cond-mat/0004497) and was half of it in CuCl (whose measured phonon we took from memory), and holes, edges of d or f bands and compounds of Pb, Bi or Po weren't tested."}, "notes": ["Spin–orbit coupling is left out. Where an edge is made of the levels of As, other than s levels, it can change that carrier's mass severalfold, and the other values change with the mass.", "Masses are in electron masses, at the polar phonons' energy from each band edge, and α is the Fröhlich coupling. The model leaves out short-range forces, which can trap a carrier whatever its α.", "Here k is in the reciprocal vectors of the cell that is given.", "The remaining notes are on the crystal's structure and ground state.", "r²SCAN puts the magnetic metals Cr, Fe and Co too low in energy beside many of their compounds, so one that has been made can seem unstable, most of all where that element is among its competing phases."], "caution": "Some of these results are doubtful; see the notes after them.", "structure": {"cell": {"a": 5.389, "b": 10.97, "c": 5.931}, "sites": [["Fe", "4b", 0, 0.1787, 0.25], ["As", "8c", 0.1815, 0.1881, 0.6242], ["As", "8c", 0.2189, 0.4772, 0.7022]], "relaxed_in": "r²SCAN", "starting_structure": "a calculated one from the Alexandria database"}, "values": {"electron_frohlich_coupling": 0.2, "electron_polaron_binding_meV": 7.0, "electron_polaron_mass_m_e": 1.0, "hole_frohlich_coupling": null, "hole_polaron_binding_meV": null, "hole_polaron_mass_m_e": null, "mean_longitudinal_polar_phonon_meV": 34}, "ground_state": {"method": "r²SCAN", "program": "dft", "energy_above_hull_meV_per_atom": 30, "magnetic_order": "none"}, "notes_on_the_results": {"notes": ["ε∞ is 23.18 and ε₀ is 30.9, and 1/ε∞ − 1/ε₀, as a mean over directions, is 0.0107. The longitudinal polar modes that screen most lie between 25 and 42 meV.", "Electrons, at a point near k = (0, 1, 0.36): the conductivity mass is 0.98, and α uses ⟨√m⟩² = 0.84. Summed over the polar modes, α is 0.20, and with a mean phonon of 35 meV the length √(ħ/2mω) is 11.5 Å. The polaron is bound by 7.0 meV, and its mass is 1.0. By direction and band, the masses run from about 0.49 to 1.5 or more, so one mass stands for them only roughly.", "Holes, at a point near k = (0.44, 0.02, 0.01): the conductivity mass is 1.4, and α uses ⟨√m⟩² = 1.3. Summed over the polar modes, α is 0.26, and with a mean phonon of 35 meV the length √(ħ/2mω) is 9.1 Å. The polaron is bound by 8.9 meV, and its mass is 1.4. By direction and band, the masses run from about 0.65 to 4.0 or more, so one mass stands for them only roughly. None of these numbers for the holes counts as a value, since in r²SCAN another valley at the zone-boundary point k = (0, 1, 0), or a flat stretch of the band, lies within 0.05 eV of their edge, and the model leaves that out.", "Each band within 0.12 eV of an edge is calculated out to 0.4 Å⁻¹ from it, and interpolated smoothly between the calculated directions. The conductivity mass is from the carriers' mean squared speed in those bands, by Boltzmann's weights. Their kT is set to two fifths of the phonons' energy, so that a parabolic band's current would be carried at that energy.", "For the coupling and the range of masses, a band is taken as a parabola in each direction, which understates α and the polaron's mass where it flattens further out. Where it doesn't reach the phonons' energy, the parabola is fitted where it comes nearest to that, and is rough. In the coupling, a split-off band counts by its Boltzmann factor at 300 K, or is left out if it's over 0.04 eV away and flat in some direction. A polaron's mass is the conductivity mass times the factor that Feynman's whole solution gives for the ellipsoid that best fits its band.", "With so narrow a calculated gap, ε∞ and a light band's mass can be far off, and the polarons' values with them.", "The remaining notes are on the crystal's structure and ground state.", "Another structure of this formula, one built by analogy with a form of FeP₄, in space group C2/c, lies 13 meV per atom below the crystal.", "At its size, the gap in r²SCAN is typically 20 to 40% too narrow, by our tests, and can be under half the real one."]}, "run_times": {"this_property": ["r²SCAN DFPT Γ-point phonons, permittivity and Born charges with their ground state (10 atoms, 240 k-points, further k-points of its own for the field's response): 72 s on 16 vCPUs (Intel Xeon).", "r²SCAN single point with band energies, 6 runs (10 atoms, 144 k-points): from 22 s (bands at 4 k-points) to 73 s (bands at 106 k-points) on 4 vCPUs (Intel Xeon), summing to 3.5 min.", "r²SCAN single point with band energies (10 atoms, 144 k-points, bands at 393 k-points): 57 s on 16 vCPUs (Intel Xeon).", "Together these used 48 vCPU-minutes."]}}